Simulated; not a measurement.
{"material": "amorphous SiO₂/largely crystalline HfO₂ with an oxide layer of 75% P and 25% La", "family": "dipole layers between amorphous silica and largely crystalline hafnia", "design": {"dopant": "La", "codopant": "P", "share": 75}, "added_cations_1e14_per_cm2": {"La": 1.81, "P": 5.44}, "method": "Learned potentials made this structure. NEP89 quenched the two films, and PET-MAD relaxed them, and then, with every mass set to 25 u, melted the middle of the stack at 5000 K, held it at 3200 K for 4.5 ps, cooled it to 1400 K in 9 ps and then to 100 K, and relaxed it. r²SCAN at 500 eV (PAW, Γ point, dipole correction) then relaxed it for up to 12 steps, towards 0.12 eV/Å. Atoms tagged 0 stayed where the potentials put them, and those tagged 2 moved as one body. The undoped stacks' and crystalline oxides' values were calculated beforehand in the DFT code, with the same PAW files. A threshold shift is the vacuum step of a blank, which is the same stack with a layer of HfO₂, less this stack's. In trials with P alone, no chain of bonds joined the silica to the hafnia in 3 of 16 cells. The shift of such a cell is that of two separate faces with the oxide between them, and not of a bonded gate stack.", "check_against_measurements": "This method missed its check: for six elements, differences between mean shifts were 0.32 V off, where 0.25 was allowed and predicting no change gives 0.44. That supports a large change's direction, and not its size. The other quantities are unchecked. No measured shift was compared for P.", "limits": "There is no silicon channel, gate metal or fixed charge, and the layer was put at the interface by hand. The potentials have no explicit long-range electrostatics. PET-MAD's energies favour large dipoles more than r²SCAN's do, so it probably exaggerates differences between layers. The slab's free faces can set its gap. The melt's height is fixed by an assumed volume for each oxide, which the added thickness mostly repeats.", "note": "This is one small glass. Its step scatters from glass to glass by 0.6 to 1.2 V, depending on the layer, so only the mean of many is a prediction. A state's shares are as the DFT code divides it among the atoms, and another division would give other shares.", "zero_of_the_shifts": "The blank only adds HfO₂ to HfO₂, which should shift nothing, yet its vacuum step lies 0.26 ± 0.05 V from that of the stack with no layer, for an unknown cause. So the zero of these shifts is unsure by about that much, and those from the blank were mostly more negative than the measured ones.", "threshold_shift_of_all_cells_V": {"mean": -0.51, "standard_error": 0.103, "cells": 127, "mean_from_the_stack_with_no_layer": -0.246}, "r2SCAN": {"vacuum_step_hafnia_less_silica_eV": -1.322, "slab_gap_eV": 3.939, "highest_filled_state_shares": {"O": 0.94, "Si": 0.0, "Hf": 0.01, "La": 0.0, "P": 0.05}, "lowest_empty_state_shares": {"O": 0.4, "Si": 0.0, "Hf": 0.54, "La": 0.07, "P": 0.0}, "threshold_shift_V": -0.519, "largest_force_left_eV_per_angstrom": 0.421, "dopants": {"La": {"effective_coordination_number": 5.16, "oxygen_bond_angstrom": 2.414, "share_of_its_oxygens_on_Si": 0.08, "share_of_its_oxygens_on_Hf": 0.77}, "P": {"effective_coordination_number": 3.88, "oxygen_bond_angstrom": 1.537, "share_of_its_oxygens_on_Si": 0.3, "share_of_its_oxygens_on_Hf": 0.48}}, "Si_O_Si_bridges": 42, "oxygens_on_one_Si": 12, "O_O_bonds": 0}, "structure_from_the_learned_potentials": {"cell_angstrom": [10.5, 10.5, 30.0], "elements": "O Si O Si O O Si Si O Si O Si O O O O Si O O O O Si Si O O O Si O O O O O Si O O O O Si O O O O Si O O Si Si Si O O O Si O O Si O O O O O O Si Si O O O O O Si Si Si Si O Hf O O Hf O O O Hf Hf O O O Hf O Hf O Hf O O Hf O O O O Hf O O O O O Hf Hf O O Hf Hf O O Hf Hf O Hf O O Hf O O O O O O O O Hf O Hf O Hf O O O O O O Hf O O O Hf Hf Hf La O O P O P P O O O O P O O O O O O O O La O O O P P", "tags": "00111000011111000101011110011001010101110110101111110011011000000000001111222222211212111121222212111111212122222222212111122221112212121111211111111111111111111111111111", "positions_angstrom": [[10.264, 2.8, 5.298], [2.263, 7.018, 6.842], [5.285, 5.428, 12.309], [7.486, 0.239, 11.964], [4.141, 6.815, 10.47], [3.798, 2.827, 8.087], [10.419, 5.594, 7.338], [8.931, 3.667, 5.807], [3.517, 6.931, 5.839], [4.396, 6.263, 13.4], [6.284, 2.239, 9.023], [4.72, 2.676, 9.409], [8.792, 4.295, 11.872], [4.498, 1.17, 10.095], [2.628, 7.058, 8.423], [5.298, 7.05, 7.663], [6.586, 6.3, 8.256], [8.99, 10.256, 12.406], [7.691, 7.498, 8.32], [9.067, 6.459, 10.417], [1.378, 5.684, 6.659], [10.483, 0.524, 12.3], [2.551, 0.075, 14.187], [9.141, 2.557, 9.833], [0.634, 0.15, 10.874], [4.754, 1.205, 6.146], [3.985, 2.627, 6.483], [6.928, 10.352, 10.47], [2.351, 4.101, 15.199], [5.816, 10.239, 8.117], [1.142, 0.468, 5.928], [1.129, 0.222, 13.423], [9.658, 3.0, 8.368], [4.341, 2.986, 16.885], [2.437, 2.69, 5.935], [10.317, 4.606, 15.016], [10.167, 6.987, 8.114], [9.254, 5.879, 11.897], [4.517, 4.019, 10.27], [8.031, 2.741, 14.46], [7.506, 3.908, 5.021], [1.797, 8.406, 10.421], [5.958, 0.659, 9.445], [3.308, 9.922, 7.238], [10.125, 2.09, 12.266], [5.055, 7.336, 6.076], [0.681, 9.452, 9.817], [9.082, 7.487, 9.184], [6.371, 5.743, 9.767], [7.56, 1.871, 11.866], [9.649, 8.883, 9.744], [5.074, 5.488, 10.695], [1.452, 8.335, 6.334], [1.031, 9.946, 8.335], [2.613, 7.075, 9.999], [2.504, 9.549, 15.402], [5.306, 8.948, 5.852], [2.795, 6.236, 12.95], [8.363, 6.582, 13.0], [5.923, 6.235, 5.21], [10.247, 4.506, 8.52], [1.723, 9.815, 6.913], [6.281, 4.722, 5.782], [6.855, 5.044, 7.271], [4.933, 3.802, 5.854], [8.547, 2.899, 7.19], [9.44, 5.187, 6.117], [0.447, 2.175, 7.783], [0.943, 2.064, 6.214], [4.836, 10.209, 6.811], [4.327, 1.738, 15.826], [8.898, 2.744, 11.443], [3.427, 5.076, 17.831], [3.886, 9.036, 16.794], [0.524, 6.391, 24.916], [0.519, 8.833, 24.978], [9.273, 2.445, 24.555], [2.27, 6.44, 22.957], [4.019, 6.39, 24.914], [2.271, 1.193, 22.973], [2.27, 7.686, 24.546], [4.08, 1.856, 18.701], [6.335, 10.001, 12.96], [9.27, 9.165, 23.164], [4.144, 7.378, 20.447], [5.772, 2.445, 24.555], [3.951, 5.1, 21.352], [6.159, 1.722, 20.985], [8.702, 8.766, 17.737], [2.33, 6.32, 20.851], [5.767, 6.444, 22.957], [10.199, 2.644, 19.773], [0.523, 5.027, 23.439], [2.27, 3.911, 23.158], [7.521, 8.833, 24.979], [0.521, 3.589, 24.974], [3.309, 9.3, 18.745], [9.27, 7.689, 24.548], [7.854, 2.699, 20.781], [6.72, 7.796, 20.184], [8.867, 6.362, 19.236], [7.555, 0.104, 21.338], [3.912, 10.092, 21.256], [9.054, 4.462, 20.064], [4.021, 10.279, 23.455], [0.339, 10.447, 21.317], [9.273, 6.441, 22.96], [9.608, 2.249, 17.789], [7.522, 10.281, 23.458], [5.772, 3.915, 23.16], [7.522, 1.147, 24.932], [2.271, 2.442, 24.556], [0.521, 10.279, 23.456], [9.274, 3.911, 23.156], [7.524, 5.027, 23.437], [0.524, 1.146, 24.932], [4.019, 8.831, 24.976], [9.29, 1.193, 20.885], [4.022, 1.145, 24.931], [10.226, 0.254, 16.947], [4.201, 0.584, 16.971], [1.734, 6.518, 18.918], [7.497, 5.187, 21.28], [5.772, 9.169, 23.168], [7.524, 3.59, 24.97], [5.771, 1.197, 22.973], [5.77, 7.687, 24.546], [2.936, 7.222, 16.788], [7.309, 7.254, 18.156], [0.355, 9.234, 18.91], [4.02, 5.027, 23.439], [2.27, 9.166, 23.165], [4.969, 2.988, 20.047], [9.272, 1.192, 22.974], [1.455, 8.087, 20.972], [7.519, 6.392, 24.91], [5.559, 0.589, 19.407], [2.09, 9.99, 20.264], [0.376, 5.364, 21.13], [5.933, 5.657, 18.689], [4.02, 3.588, 24.972], [5.223, 5.09, 16.76], [5.111, 9.053, 19.836], [5.68, 5.971, 20.683], [8.18, 5.211, 14.748], [4.738, 5.782, 14.889], [0.626, 3.018, 16.752], [1.036, 4.213, 15.826], [6.911, 6.353, 16.438], [2.317, 6.088, 17.598], [1.728, 5.331, 12.14], [5.833, 1.662, 15.14], [8.67, 3.922, 18.2], [4.963, 7.828, 13.114], [6.619, 3.794, 16.124], [5.099, 9.291, 13.614], [0.324, 5.968, 12.461], [1.891, 3.901, 12.309], [1.858, 5.776, 10.622], [3.207, 1.492, 14.7], [1.078, 5.489, 16.871], [3.798, 10.023, 13.156], [5.238, 9.261, 15.116], [9.006, 0.422, 18.991], [9.693, 7.776, 20.845], [7.819, 1.692, 16.762], [5.616, 8.491, 17.882], [2.383, 1.297, 19.408], [7.138, 2.408, 15.612], [9.746, 9.847, 18.054]]}, "structure_after_r2SCAN": {"cell_angstrom": [10.5, 10.5, 30.0], "elements": "O Si O Si O O Si Si O Si O Si O O O O Si O O O O Si Si O O O Si O O O O O Si O O O O Si O O O O Si O O Si Si Si O O O Si O O Si O O O O O O Si Si O O O O O Si Si Si Si O Hf O O Hf O O O Hf Hf O O O Hf O Hf O Hf O O Hf O O O O Hf O O O O O Hf Hf O O Hf Hf O O Hf Hf O Hf O O Hf O O O O O O O O Hf O Hf O Hf O O O O O O Hf O O O Hf Hf Hf La O O P O P P O O O O P O O O O O O O O La O O O P P", "tags": "00111000011111000101011110011001010101110110101111110011011000000000001111222222211212111121222212111111212122222222212111122221112212121111211111111111111111111111111111", "positions_angstrom": [[10.264, 2.8, 5.298], [2.263, 7.018, 6.842], [5.194, 5.579, 12.336], [7.289, 0.28, 11.99], [4.03, 6.802, 10.487], [3.798, 2.827, 8.087], [10.419, 5.594, 7.338], [8.931, 3.667, 5.807], [3.517, 6.931, 5.839], [4.162, 6.408, 13.321], [6.245, 2.226, 9.063], [4.684, 2.681, 9.433], [8.519, 4.323, 11.745], [4.415, 1.168, 10.078], [2.628, 7.058, 8.423], [5.298, 7.05, 7.663], [6.586, 6.3, 8.256], [8.798, 10.304, 12.403], [7.691, 7.498, 8.32], [9.089, 6.43, 10.371], [1.378, 5.684, 6.659], [10.274, 0.581, 12.246], [2.284, 0.226, 14.141], [9.064, 2.543, 9.8], [0.476, 0.211, 10.842], [4.754, 1.205, 6.146], [3.985, 2.627, 6.483], [6.777, 10.313, 10.514], [1.485, 4.464, 14.905], [5.816, 10.239, 8.117], [1.142, 0.468, 5.928], [0.875, 0.261, 13.38], [9.658, 3.0, 8.368], [3.73, 3.403, 16.696], [2.437, 2.69, 5.935], [9.488, 5.134, 15.294], [10.167, 6.987, 8.114], [9.143, 5.831, 11.855], [4.514, 4.028, 10.303], [7.273, 3.438, 14.32], [7.506, 3.908, 5.021], [1.752, 8.467, 10.418], [5.879, 0.65, 9.455], [3.308, 9.922, 7.238], [9.925, 2.151, 12.248], [5.055, 7.336, 6.076], [0.621, 9.494, 9.813], [9.079, 7.484, 9.176], [6.318, 5.788, 9.778], [7.372, 1.903, 11.838], [9.607, 8.895, 9.72], [5.021, 5.521, 10.704], [1.452, 8.335, 6.334], [1.031, 9.946, 8.335], [2.519, 7.106, 9.993], [2.187, 9.728, 15.382], [5.306, 8.948, 5.852], [2.595, 6.339, 12.838], [8.294, 6.726, 12.843], [5.923, 6.235, 5.21], [10.247, 4.506, 8.52], [1.723, 9.815, 6.913], [6.281, 4.722, 5.782], [6.855, 5.044, 7.271], [4.933, 3.802, 5.854], [8.547, 2.899, 7.19], [9.44, 5.187, 6.117], [0.447, 2.175, 7.783], [0.943, 2.064, 6.214], [4.836, 10.209, 6.811], [3.869, 2.08, 15.767], [8.704, 2.773, 11.386], [2.772, 5.162, 17.954], [3.467, 9.427, 16.898], [-0.215, 6.919, 24.905], [-0.221, 9.361, 24.967], [8.534, 2.973, 24.544], [1.53, 6.968, 22.947], [3.28, 6.918, 24.904], [1.531, 1.721, 22.963], [1.53, 8.214, 24.536], [3.367, 2.429, 18.605], [6.112, 10.13, 13.025], [8.531, 9.693, 23.154], [3.499, 7.93, 20.518], [5.033, 2.973, 24.544], [3.239, 5.621, 21.346], [5.404, 2.278, 20.962], [8.096, 9.27, 17.716], [1.641, 6.836, 20.844], [5.028, 6.972, 22.946], [9.556, 3.143, 19.893], [-0.216, 5.556, 23.429], [1.531, 4.439, 23.147], [6.782, 9.361, 24.969], [-0.218, 4.118, 24.963], [2.705, 9.714, 18.746], [8.531, 8.217, 24.537], [7.13, 3.192, 20.738], [6.099, 8.289, 20.263], [8.208, 6.848, 19.272], [6.784, 0.605, 21.309], [3.194, 10.629, 21.264], [8.377, 4.943, 20.111], [3.281, 10.808, 23.445], [-0.37, 10.945, 21.298], [8.534, 6.969, 22.95], [9.123, 2.778, 17.836], [6.783, 10.809, 23.447], [5.033, 4.444, 23.15], [6.783, 1.676, 24.922], [1.532, 2.971, 24.545], [-0.219, 10.808, 23.446], [8.535, 4.439, 23.145], [6.785, 5.555, 23.426], [-0.215, 1.674, 24.921], [3.28, 9.359, 24.965], [8.56, 1.676, 20.875], [3.283, 1.673, 24.92], [9.715, 0.739, 16.973], [3.677, 0.991, 16.967], [1.31, 6.99, 18.84], [6.784, 5.678, 21.292], [5.033, 9.697, 23.157], [6.785, 4.118, 24.96], [5.032, 1.725, 22.963], [5.031, 8.215, 24.536], [2.978, 7.318, 16.925], [6.692, 7.753, 18.187], [-0.288, 9.71, 18.924], [3.281, 5.555, 23.428], [1.53, 9.694, 23.154], [4.247, 3.534, 19.986], [8.532, 1.72, 22.964], [0.772, 8.588, 20.925], [6.78, 6.921, 24.9], [4.795, 1.146, 19.41], [1.408, 10.471, 20.208], [-0.312, 5.896, 21.12], [5.264, 6.187, 18.714], [3.281, 4.116, 24.961], [4.628, 5.514, 16.821], [4.507, 9.594, 19.949], [4.988, 6.498, 20.703], [7.388, 5.796, 14.626], [4.423, 5.91, 14.808], [0.161, 3.656, 16.927], [0.359, 4.745, 15.806], [6.264, 6.859, 16.486], [1.94, 6.39, 17.619], [1.63, 5.3, 12.055], [5.413, 2.046, 15.212], [8.098, 4.386, 18.251], [4.754, 7.984, 13.155], [6.104, 4.222, 16.323], [4.845, 9.454, 13.671], [0.185, 5.716, 12.466], [2.048, 3.912, 12.132], [1.662, 5.851, 10.564], [2.846, 1.693, 14.59], [0.739, 6.115, 16.674], [3.557, 10.162, 13.154], [4.919, 9.481, 15.172], [8.385, 0.927, 18.964], [8.976, 8.304, 20.855], [7.554, 2.233, 16.554], [5.142, 9.109, 18.013], [1.699, 1.75, 19.28], [6.639, 2.956, 15.591], [9.139, 10.348, 18.04]]}, "run_times": ["melt and quench of 2 cells with the learned potential PET-MAD, 64 runs (170 atoms): 2,454 to 5,757 s each on 4 vCPUs (AMD EPYC, Intel Xeon).", "r²SCAN relaxation, 128 runs (170 atoms): 108 to 1,222 s each on 16 vCPUs (AMD EPYC, Intel Xeon).", "HSE06 single point, 4 runs (170 atoms): 408 to 921 s each on 16 vCPUs (AMD EPYC, Intel Xeon)."]}